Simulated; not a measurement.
{"formula": "Ca(SH)Cl", "space_group": "C2/m", "property": "electric field gradients and quadrupole couplings", "method": {"name": "r²SCAN+rVV10", "program": "dft", "known_error": "In our tests on 74 crystals, 83 quadrupole couplings of various elements lay typically 10% from the measured ones, and within 25% four times in five, though small ones can be far off."}, "notes": ["The gradients are for atoms at rest. Vzz is the tensor's principal value of largest size. A coupling is the size of eQVzz/h, for the isotope's tabulated quadrupole moment Q (Stone, IAEA, INDC(NDS)-0833, 2021).", "Our tests had no ²H.", "The remaining notes are on the crystal's structure and ground state.", "The gap in r²SCAN+rVV10 is typically 20 to 30% too narrow, by our tests."], "caution": "Some of these results are doubtful; see the notes after them.", "structure": {"cell": {"a": 12.333, "b": 4.166, "c": 7.327, "beta": 102.36}, "sites": [["Ca", "4i", 0.2417, 0, 0.2378], ["H", "4i", 0.4737, 0, 0.6602], ["S", "4i", 0.3626, 0, 0.6121], ["Cl", "4i", 0.1347, 0, 0.8693]], "relaxed_in": "r²SCAN+rVV10", "starting_structure": "a calculated one, made by putting other elements into a structure from the Materials Project or the Crystallography Open Database and relaxing it with the learned potential PET-OMat"}, "values": {"sites": {"Ca": {"Vzz_1e21_V_per_m2": 1.27, "asymmetry": 0.09, "isotope": "43Ca", "quadrupole_coupling_size_MHz": 1.25, "highest_NQR_line_MHz": 0.268}, "H": {"Vzz_1e21_V_per_m2": 2.29, "asymmetry": 0.01, "isotope": "2H", "quadrupole_coupling_size_MHz": 0.158, "highest_NQR_line_MHz": 0.119}, "S": {"Vzz_1e21_V_per_m2": 16.6, "asymmetry": 0.09, "isotope": "33S", "quadrupole_coupling_size_MHz": 27.9, "highest_NQR_line_MHz": 14.0}, "Cl": {"Vzz_1e21_V_per_m2": -1.43, "asymmetry": 0.87, "Vzz_axis": "at 62° to its shortest bond (to Ca)", "isotope": "35Cl", "quadrupole_coupling_size_MHz": 2.82, "highest_NQR_line_MHz": 1.58}}}, "ground_state": {"method": "r²SCAN+rVV10", "program": "dft", "energy_above_hull_meV_per_atom": 51, "magnetic_order": "none"}, "notes_on_the_results": {"notes": ["By Löwdin's projections, Cl's p orbital along the axis of Vzz holds 1.87 electrons, and the two across it 1.84 each on average. These counts move charge from anions to cations, so they compare only between sites with like neighbours, and to about 0.03 electron. In our tests an imbalance of under 0.2 electron followed the gradient poorly.", "Where the asymmetry is near 1, Vzz's sign and axis say little."]}, "run_times": {"this_property": ["r²SCAN+rVV10 single point with electric field gradients (8 atoms, 225 k-points): 21 s on 4 vCPUs (Intel Xeon).", "r²SCAN+rVV10 single point (8 atoms, 225 k-points): 21 s on 4 vCPUs (Intel Xeon).", "Together these used 2.8 vCPU-minutes."]}}